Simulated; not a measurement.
{"formula": "Gd2InSbO7", "space_group": "Imma", "property": "band gap", "method": {"name": "HSE06, without phonons or spin–orbit coupling, but for the values that name the coupling", "program": "dft", "known_error": "In our tests on 31 oxides and halides of Zn, Cd, Ga, In, Ge, Sn or Sb, HSE06's gap was nearly always narrower than the measured one, by 0.55 eV on average."}, "notes": ["That is with the moments along c, and is only an estimate, since a magnet's band edges may be other states in the two methods.", "The remaining notes are on the crystal's structure and ground state.", "r²SCAN can choose the wrong magnetic order, or give one to a crystal that really has none."], "structure": {"cell": {"a": 7.346, "b": 7.518, "c": 10.493}, "sites": [["Gd", "4a", 0, 0, 0], ["Gd", "4c", 0.25, 0.25, 0.25], ["In", "4d", 0.25, 0.25, 0.75], ["Sb", "4b", 0, 0, 0.5], ["O", "4e", 0, 0.25, 0.1287], ["O", "4e", 0, 0.25, 0.4345], ["O", "4e", 0, 0.25, 0.8534], ["O", "16j", 0.1991, 0.0251, 0.6247]], "relaxed_in": "r²SCAN", "starting_structure": "a calculated one from the Materials Project"}, "values": {"band_gap_eV": 3.95, "gap_type": "direct", "valence_top_at": "Γ", "conduction_bottom_at": "Γ", "least_direct_gap_eV": 3.95, "band_gap_with_spin_orbit_eV": 3.95}, "measured": ["Measured on Gd2InSbO7 (cubic pyrochlore, Fd-3m): band gap 2.9 eV (powder, UV-visible absorption)."], "ground_state": {"method": "r²SCAN", "program": "dft", "energy_above_hull_meV_per_atom": 0, "band_gap_eV": 3.02, "band_gap_with_spin_orbit_eV": 3.02, "magnetic_order": "ferrimagnetic"}, "notes_on_the_results": {"notes": ["Both edges belong to the spin of the negative moments.", "Spin–orbit coupling doesn't change the gap in r²SCAN on this structure, and so is taken not to change HSE06's.", "The remaining notes are on the crystal's structure and ground state.", "Its opposed Gd moments are equal, as in an antiferromagnet, and it counts as ferrimagnetic only because no symmetry relates their sites."]}, "run_times": {"this_property": ["HSE06 single point with band energies (22 atoms, 16 k-points, bands at 3 k-points, spin-polarised): 80 s on 16 vCPUs (Intel Xeon)."]}}